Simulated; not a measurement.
{"formula": "CsCeCoSe3", "space_group": "Cmcm", "property": "Bader charges", "method": {"name": "r²SCAN+rVV10, with Bader's analysis of the density", "program": "our DFT code", "known_error": "In our tests on over 100 crystals, our DFT code's and VASP's mean charges of an element differed by 0.01 e in the median, and by about 0.3 e at most, in perchlorates, where our DFT code's match a calculation with all the electrons."}, "notes": ["A Bader charge is not an oxidation state: in a salt it's usually smaller, and in an alloy it also counts how the atoms share the space.", "Our own script averages the atoms' charges, and gives any maximum of the density on a bond between two like atoms of a non-metal or metalloid to those atoms.", "Electrons between the atoms, as in an electride, count as an atom's unless the density has a maximum there.", "The remaining notes are on the crystal's structure and ground state.", "r²SCAN leaves the 4f electron of trivalent Ce at the Fermi level, which can make an insulator a metal. A partly filled 4f shell has several states in r²SCAN, and a calculation can end in one that is up to 0.1 eV per atom above the lowest.", "Without a U, r²SCAN+rVV10 can turn an insulating sulfide or selenide with moments into a metal, as r²SCAN did GaV₄S₈ in our tests, though most such metals had no gap in HSE06 either.", "r²SCAN+rVV10 can give a metal moments that are too large, or that the real one lacks, and can choose the wrong order."], "caution": "The crystal's structure or ground state is in some doubt; see the notes after the results.", "values": {"mean_charges_e": {"Cs": 0.81, "Ce": 1.8, "Co": 0.67, "Se": -1.09}, "mean_basin_volumes_Å3": {"Cs": 37.9, "Ce": 20.0, "Co": 14.7, "Se": 36.7}}, "structure": {"cell": {"a": 4.198, "b": 15.751, "c": 11.046}, "sites": [["Cs", "4c", 0, 0.2618, 0.25], ["Ce", "4a", 0, 0, 0], ["Co", "4c", 0, 0.5357, 0.25], ["Se", "4c", 0, 0.9458, 0.25], ["Se", "8f", 0, 0.3802, 0.5674]], "relaxed_in": "r²SCAN+rVV10", "starting_structure": "a calculated one from the Alexandria database"}, "ground_state": {"method": "r²SCAN+rVV10", "program": "our DFT code", "energy_above_hull_meV_per_atom": 0, "magnetic_order": "antiferromagnetic", "kind_of_order_is_decided_in_this_method": false}, "notes_on_the_results": {"notes": ["The remaining notes are on the crystal's structure and ground state.", "The magnetic order is undecided, since the lowest states are too close to rank with confidence."]}, "run_times": {"this_property": ["Our DFT code, r²SCAN+rVV10 single point with Bader charges (24 atoms, 144 k-points, spin-polarised): 5.9 min on 32 vCPUs (Intel Xeon)."]}}